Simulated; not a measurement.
{"material": "VB₂ on ZnO(0001)", "family": "contacts to zinc oxide and gallium oxide", "design": {"semiconductor": "ZnO", "face": "(0001)", "contact": "VB2"}, "name": "VB₂ on ZnO(0001)", "semiconductor": "ZnO", "semiconductor_face": "(0001)", "contact": "VB2", "contact_structure": "relaxed from COD 2107290", "contact_space_group": "P6/mmm", "spin": "none, so any magnetic order is left out", "terminating_element": null, "segregated_element": null, "method": "Periodic cells of alternating semiconductor and contact, each with two interfaces and its own orientation of the contact, which takes the strain. The learned potential PET-MAD chose each cell's endings and arrangement. Our DFT code then relaxed all but the semiconductor's middle in r²SCAN (PAW, 480 eV). A barrier joins r²SCAN's Fermi level to the bulk's HSE06 band edges through the electrostatic potential in that middle, with spin–orbit coupling in the valence edge. It is the named face's, and the interface energy is the mean of that face's and the opposite one's. The interface energy is against the bulk semiconductor and the strained contact, whose strain energy is the learned potential's, at the chemical potentials given, which are in the middle of any range that is left free, and against the pure element for any added atoms. That with no reservoir has each cell at the potentials that favour it least, of those that the two crystals allow. A relaxation has settled once its forces are under 0.12 eV/Å and the next step promises under 0.03 eV, or once they are under 0.35 eV/Å and two steps have gained under 0.03 eV.", "check_against_measurements": {"summary": "This method failed its comparison with measurements on such contacts. Against published electron barriers of 28 contacts on ZnO and β-Ga₂O₃, it was 0.57 eV off (root mean square), and 0.28 eV too low on average. The difference between two contacts was 0.75 eV off, which is worse than the 0.25 eV of predicting none, as it makes barriers vary with the metal far more than measured ones do. Compounds and interface energies are unchecked. That comparison came before the search was made to favour stoichiometric faces, and a rerun of most of its cases was still worse than predicting none. The calculated gaps of ZnO and β-Ga₂O₃ are only 2.50 and 4.19 eV, against a measured 3.35 (as quoted in Allen's thesis, University of Canterbury, 2008) and 4.88 (as quoted by Mock et al., Physical Review B 96, 245205, 2017), so hole barriers are probably too low. So these values are this method's, and aren't known to be a real contact's.", "properties": {}}, "notes": ["on this polar face the barrier is rough, as the potential's slope in the semiconductor's middle is followed in a straight line to the face", "every interface is clean and at 0 K; the search lets the outer 3 to 4 Å of each crystal mix, which for a reactive metal can take up most or all of the contact, as that may be only 11 Å thick", "the search is short and can miss the lowest arrangement, and the barriers have no image lowering or band bending", "the k-mesh is shifted to leave out the zone's centre, so states at a band's very edge aren't sampled; a negative barrier means that the Fermi level lies in the band, and its size is rough", "VASP supplied the band edges' small steps from the k-mesh to the true extrema, and the spin–orbit shift", "in choosing the cells, any more or less O than a stoichiometric face has was priced at whichever end of the semiconductor's range of chemical potentials favours it least", "the search could add or remove outer atoms, so the element that meets the contact needn't be the one that usually ends this face"], "caution": "Some of these results are doubtful; see the notes after them.", "electron_barrier_eV": -0.1, "hole_barrier_eV": 2.6, "hse06_band_gap_eV": 2.5, "interface_energy_J_per_m2": -0.21, "interface_energy_with_no_reservoir_J_per_m2": 2.15, "values_are": "means over the cells", "cells_without_a_result": 0, "barrier_standard_error_eV": 0.31, "barrier_standard_error_is": "from these cells' scatter", "chemical_potentials_against_the_elements_eV": {"Zn": -1.64, "O": -1.64, "V": -1.16, "B": -0.58}, "cells": [{"contact_face": "(10-11)", "contact_strains_percent": [1.8, 0.4], "area_angstrom2": 72.7, "formula": "B83O72V42Zn64", "electron_barrier_eV": -0.41, "hole_barrier_eV": 2.91, "interface_energy_J_per_m2": 0.53, "rough_electron_barrier_at_the_opposite_face_eV": 0.3, "k_mesh": [4, 4, 1], "largest_force_eV_per_angstrom": 0.057, "relaxation_settled": true, "thickest_mixed_layer_angstrom": 0.0, "contact_atoms": 125, "contact_atoms_over_3.6_angstrom_from_the_semiconductors": 74, "structure_from_the_learned_potential": {"lattice_angstrom": [[-1.619, 8.415, 0.0], [-8.097, -2.805, 0.0], [0.322, -0.624, 35.924]], "species": ["B", "B", "B", "B", "B", "B", "V", "V", "V", "V", "V", "V", "B", "B", "B", "B", "B", "B", "B", "B", "B", "B", "B", "V", "B", "V", "V", "V", "V", "V", "B", "B", "B", "B", "B", "Zn", "O", "O", "O", "O", "O", "O", "O", "O", "Zn", "Zn", "Zn", "Zn", "Zn", "Zn", "Zn", "O", "O", "O", "O", "O", "O", "O", "O", "Zn", "Zn", "Zn", "Zn", "Zn", "Zn", "Zn", "Zn", "O", "O", "O", "O", "O", "O", "O", "O", "Zn", "Zn", "Zn", "Zn", "Zn", "Zn", "Zn", "Zn", "O", "O", "O", "O", "O", "O", "O", "O", "Zn", "Zn", "Zn", "Zn", "Zn", "Zn", "Zn", "Zn", "O", "O", "O", "O", "O", "O", "O", "O", "Zn", "Zn", "Zn", "Zn", "Zn", "Zn", "Zn", "Zn", "O", "O", "O", "O", "O", "O", "O", "O", "Zn", "Zn", "Zn", "Zn", "Zn", "Zn", "Zn", "Zn", "O", "O", "O", "O", "O", "O", "O", "O", "Zn", "Zn", "Zn", "Zn", "Zn", "Zn", "Zn", "Zn", "O", "O", "O", "O", "O", "O", "O", "O", "Zn", "Zn", "Zn", "Zn", "Zn", "Zn", "Zn", "Zn", "O", "O", "O", "O", "O", "O", "O", "O", "B", "B", "B", "B", "B", "B", "V", "V", "V", "V", "V", "V", "B", "B", "B", "B", "B", "B", "B", "B", "B", "B", "B", "B", "V", "V", "V", "V", "V", "V", "B", "B", "B", "B", "B", "B", "B", "B", "B", "B", "B", "B", "V", "V", "V", "V", "V", "V", "B", "B", "B", "B", "B", "B", "B", "B", "B", "B", "B", "B", "V", "V", "V", "V", "V", "V", "B", "B", "B", "B", "B", "B", "B", "B", "B", "B", "B", "B", "V", "V", "V", "V", "V", "V", "B", "B", "B", "B", "B", "B"], "cartesian_positions_angstrom": [[-8.709, 0.981, -15.114], [-2.492, 6.129, -15.1], [-6.55, 4.726, -15.094], [-6.817, -1.366, -15.086], [-4.654, 2.386, -15.088], [-2.77, 0.064, -15.079], [-4.264, 4.65, -14.826], [-2.392, 2.316, -14.797], [-6.428, 0.925, -14.79], [-8.328, 3.258, -14.787], [-0.499, -0.029, -14.787], [-4.535, -1.41, -14.746], [-8.228, -0.568, -14.444], [-1.991, 4.606, -14.436], [-6.038, 3.189, -14.43], [-3.859, 6.971, -14.419], [-7.914, 5.524, -14.364], [-4.133, 0.878, -14.36], [-4.72, 6.188, -13.171], [-5.036, 0.184, -13.059], [-6.897, 2.519, -13.069], [-2.817, 3.875, -13.049], [-0.983, 1.511, -13.026], [-8.626, 0.991, -12.992], [-8.773, 4.799, -12.985], [-6.848, -1.24, -12.962], [-6.44, 4.726, -12.892], [-2.517, 6.131, -12.882], [-2.674, 0.125, -12.852], [-4.629, 2.494, -12.815], [-4.25, 4.683, -12.658], [-6.41, 0.968, -12.483], [-8.221, 3.279, -12.24], [-0.343, 0.069, -12.217], [-2.193, 2.471, -12.209], [-4.524, -1.283, -11.593], [-7.246, 0.408, -11.401], [-6.451, 5.345, -10.904], [-3.1, -0.126, -10.877], [-3.063, 5.724, -10.807], [-8.218, 3.013, -10.759], [-1.91, 2.713, -10.745], [-4.854, 2.598, -10.745], [-0.111, 0.133, -10.717], [-4.7, 4.574, -10.309], [-6.587, 2.06, -10.118], [-1.657, 4.642, -10.107], [-8.292, -0.827, -10.07], [-8.118, 4.914, -10.041], [-3.439, 1.545, -9.973], [-3.268, 7.426, -9.95], [-4.818, 4.649, -8.305], [-6.523, 1.882, -8.208], [-8.1, -0.892, -8.18], [-1.603, 4.646, -8.17], [-8.107, 4.706, -8.132], [-3.251, 1.828, -8.086], [-4.853, -0.929, -8.185], [-3.216, 7.484, -8.046], [-6.416, 5.657, -7.594], [-6.406, -0.013, -7.549], [-4.883, 2.824, -7.528], [-3.253, 5.568, -7.503], [-8.117, 2.829, -7.488], [-3.305, -0.069, -7.45], [-1.648, 2.793, -7.466], [-8.084, -2.76, -7.448], [-6.482, 0.009, -5.571], [-8.1, 2.812, -5.543], [-3.239, -0.006, -5.496], [-4.869, 2.81, -5.571], [-6.461, 5.601, -5.597], [0.01, 0.014, -5.51], [-1.626, 2.808, -5.526], [-3.239, 5.599, -5.552], [-8.088, -0.914, -4.888], [-1.619, 4.68, -4.888], [-4.874, -0.953, -4.906], [-6.479, 1.865, -4.899], [-8.07, 4.687, -4.9], [-3.233, 7.473, -4.894], [-3.256, 1.868, -4.895], [-4.868, 4.674, -4.896], [-8.097, -0.935, -2.929], [-1.619, 4.675, -2.929], [-4.858, -0.935, -2.929], [-6.478, 1.87, -2.929], [-8.097, 4.675, -2.929], [-3.239, 7.48, -2.929], [-3.239, 1.87, -2.929], [-4.858, 4.675, -2.929], [-6.478, 0.0, -2.296], [-8.097, 2.805, -2.296], [-3.239, 0.0, -2.296], [-4.858, 2.805, -2.296], [-6.478, 5.61, -2.296], [0.0, 0.0, -2.296], [-1.619, 2.805, -2.296], [-3.239, 5.61, -2.296], [-6.478, 0.0, -0.316], [-8.097, 2.805, -0.316], [-3.239, 0.0, -0.316], [-4.858, 2.805, -0.316], [-6.478, 5.61, -0.316], [0.0, 0.0, -0.316], [-1.619, 2.805, -0.316], [-3.239, 5.61, -0.316], [-8.097, -0.935, 0.316], [-1.619, 4.675, 0.316], [-4.858, -0.935, 0.316], [-6.478, 1.87, 0.316], [-8.097, 4.675, 0.316], [-3.239, 7.48, 0.316], [-3.239, 1.87, 0.316], [-4.858, 4.675, 0.316], [-8.097, -0.935, 2.296], [-1.619, 4.675, 2.296], [-4.858, -0.935, 2.296], [-6.478, 1.87, 2.296], [-8.097, 4.675, 2.296], [-3.239, 7.48, 2.296], [-3.239, 1.87, 2.296], [-4.858, 4.675, 2.296], [-6.478, 0.0, 2.929], [-8.097, 2.805, 2.929], [-3.239, 0.0, 2.929], [-4.858, 2.805, 2.929], [-6.478, 5.61, 2.929], [0.0, 0.0, 2.929], [-1.619, 2.805, 2.929], [-3.239, 5.61, 2.929], [-6.515, 0.026, 4.93], [-8.103, 2.802, 4.955], [-3.251, 0.004, 4.906], [-4.87, 2.804, 4.91], [-6.497, 5.596, 4.907], [0.036, 0.019, 4.929], [-1.602, 2.792, 4.932], [-3.217, 5.596, 4.924], [-8.096, -0.938, 5.586], [-1.61, 4.646, 5.549], [-4.891, -0.939, 5.44], [-6.472, 1.883, 5.556], [-8.094, 4.665, 5.566], [-3.223, 7.492, 5.436], [-3.245, 1.883, 5.489], [-4.867, 4.678, 5.472], [-4.924, -0.956, 7.41], [-3.226, 7.524, 7.408], [-4.883, 4.698, 7.452], [-3.263, 1.89, 7.471], [-6.428, 1.912, 7.585], [-1.625, 4.598, 7.591], [-8.077, 4.649, 7.603], [-8.088, -0.95, 7.635], [-4.804, 2.872, 8.135], [-3.272, -0.044, 7.933], [-1.661, 2.711, 8.192], [-3.248, 5.622, 7.987], [-9.726, 5.566, 8.142], [-6.454, 5.645, 8.097], [-8.103, 2.762, 8.142], [-6.438, 0.026, 8.122], [-3.88, 0.227, 9.772], [-3.601, 6.221, 9.801], [-6.169, 6.075, 10.076], [-1.804, 7.783, 10.118], [-6.394, 0.126, 10.135], [-4.184, 3.702, 10.053], [-8.16, 2.487, 10.143], [-2.032, 1.708, 10.129], [-2.855, 6.992, 10.649], [-3.05, 0.863, 10.652], [-5.028, 3.081, 11.008], [-0.954, 4.567, 11.009], [-6.967, 5.419, 11.024], [-7.206, -0.601, 11.04], [-4.852, -0.62, 11.36], [-4.588, 5.399, 11.349], [-6.721, 1.724, 11.502], [-2.684, 3.162, 11.477], [-8.614, 4.05, 11.51], [-0.764, 0.823, 11.506], [-6.357, 3.956, 11.691], [-6.621, -2.08, 11.723], [-8.515, 0.27, 11.722], [-2.247, 5.39, 11.742], [-4.44, 1.685, 11.762], [-2.478, -0.608, 11.765], [-5.02, 7.029, 12.96], [-5.286, 0.936, 13.024], [-3.143, 4.712, 13.017], [-9.075, 5.633, 13.051], [-1.259, 2.372, 13.044], [-7.178, 3.288, 13.055], [-3.016, 0.896, 13.308], [-2.74, 6.964, 13.305], [-6.796, 5.563, 13.367], [-4.907, 3.225, 13.369], [-7.065, -0.503, 13.381], [-8.954, 1.829, 13.38], [-4.785, -0.589, 13.637], [-4.532, 5.503, 13.633], [-6.675, 1.754, 13.683], [-2.644, 3.174, 13.674], [-8.564, 4.1, 13.686], [-0.741, 0.838, 13.682], [-1.346, 6.183, 14.984], [-1.62, 0.103, 14.969], [-5.387, 4.787, 14.973], [-3.506, 2.442, 14.978], [-5.653, -1.296, 14.972], [-7.549, 1.039, 14.991], [-5.004, 7.054, 15.291], [-5.27, 0.975, 15.308], [-9.052, 5.653, 15.312], [-7.159, 3.317, 15.316], [-1.227, 2.382, 15.312], [-3.117, 4.722, 15.304], [-2.73, 6.992, 15.61], [-2.998, 0.911, 15.61], [-6.772, 5.591, 15.623], [-4.884, 3.255, 15.625], [-7.038, -0.489, 15.629], [-8.931, 1.852, 15.633], [-3.603, 6.27, 16.921], [-3.868, 0.188, 16.924], [-7.647, 4.866, 16.932], [-5.759, 2.526, 16.928], [-7.919, -1.215, 16.928], [-1.714, 3.929, 16.927], [-5.638, -1.278, 17.254], [-7.528, 1.061, 17.254], [-1.593, 0.127, 17.249], [-1.323, 6.207, 17.254], [-3.482, 2.464, 17.249], [-5.372, 4.805, 17.252], [-4.983, 7.077, 17.575], [-5.249, 0.997, 17.577], [-9.03, 5.673, 17.582], [-7.139, 3.339, 17.582], [-1.204, 2.4, 17.578], [-3.094, 4.742, 17.572], [-5.852, 6.357, 18.896], [-6.125, 0.27, 18.881], [-1.808, 7.756, 18.892], [-8.012, 2.616, 18.889], [-2.078, 1.675, 18.886], [-3.973, 4.012, 18.866], [-7.896, -1.193, 19.191], [-1.696, 3.952, 19.186], [-3.856, 0.208, 19.202], [-3.584, 6.286, 19.191], [-5.738, 2.545, 19.192], [-7.626, 4.887, 19.204], [-5.615, -1.255, 19.538], [-7.506, 1.084, 19.52], [-1.577, 0.147, 19.53], [-1.3, 6.227, 19.525], [-3.464, 2.477, 19.518], [-5.351, 4.827, 19.53]]}, "structure_relaxed_in_r2scan": {"lattice_angstrom": [[-1.619, 8.415, 0.0], [-8.097, -2.805, 0.0], [0.313, -0.622, 35.966]], "species": ["B", "B", "B", "B", "B", "B", "V", "V", "V", "V", "V", "V", "B", "B", "B", "B", "B", "B", "B", "B", "B", "B", "B", "V", "B", "V", "V", "V", "V", "V", "B", "B", "B", "B", "B", "Zn", "O", "O", "O", "O", "O", "O", "O", "O", "Zn", "Zn", "Zn", "Zn", "Zn", "Zn", "Zn", "O", "O", "O", "O", "O", "O", "O", "O", "Zn", "Zn", "Zn", "Zn", "Zn", "Zn", "Zn", "Zn", "O", "O", "O", "O", "O", "O", "O", "O", "Zn", "Zn", "Zn", "Zn", "Zn", "Zn", "Zn", "Zn", "O", "O", "O", "O", "O", "O", "O", "O", "Zn", "Zn", "Zn", "Zn", "Zn", "Zn", "Zn", "Zn", "O", "O", "O", "O", "O", "O", "O", "O", "Zn", "Zn", "Zn", "Zn", "Zn", "Zn", "Zn", "Zn", "O", "O", "O", "O", "O", "O", "O", "O", "Zn", "Zn", "Zn", "Zn", "Zn", "Zn", "Zn", "Zn", "O", "O", "O", "O", "O", "O", "O", "O", "Zn", "Zn", "Zn", "Zn", "Zn", "Zn", "Zn", "Zn", "O", "O", "O", "O", "O", "O", "O", "O", "Zn", "Zn", "Zn", "Zn", "Zn", "Zn", "Zn", "Zn", "O", "O", "O", "O", "O", "O", "O", "O", "B", "B", "B", "B", "B", "B", "V", "V", "V", "V", "V", "V", "B", "B", "B", "B", "B", "B", "B", "B", "B", "B", "B", "B", "V", "V", "V", "V", "V", "V", "B", "B", "B", "B", "B", "B", "B", "B", "B", "B", "B", "B", "V", "V", "V", "V", "V", "V", "B", "B", "B", "B", "B", "B", "B", "B", "B", "B", "B", "B", "V", "V", "V", "V", "V", "V", "B", "B", "B", "B", "B", "B", "B", "B", "B", "B", "B", "B", "V", "V", "V", "V", "V", "V", "B", "B", "B", "B", "B", "B"], "cartesian_positions_angstrom": [[-8.707, 0.974, -15.154], [-2.484, 6.127, -15.121], [-6.551, 4.714, -15.125], [-6.811, -1.373, -15.127], [-4.639, 2.384, -15.112], [-2.754, 0.065, -15.096], [-4.274, 4.647, -14.856], [-2.382, 2.328, -14.84], [-6.418, 0.929, -14.807], [-8.316, 3.25, -14.832], [-0.473, -0.033, -14.823], [-4.524, -1.429, -14.732], [-8.201, -0.559, -14.453], [-1.984, 4.603, -14.448], [-6.034, 3.18, -14.45], [-3.842, 6.98, -14.42], [-7.913, 5.513, -14.381], [-4.111, 0.881, -14.371], [-4.696, 6.176, -13.187], [-5.035, 0.196, -13.087], [-6.885, 2.516, -13.07], [-2.787, 3.873, -13.027], [-0.947, 1.52, -13.026], [-8.632, 1.022, -13.032], [-8.758, 4.787, -12.974], [-6.814, -1.266, -13.007], [-6.455, 4.721, -12.915], [-2.481, 6.129, -12.908], [-2.629, 0.168, -12.873], [-4.607, 2.485, -12.848], [-4.242, 4.666, -12.689], [-6.404, 0.955, -12.462], [-8.241, 3.234, -12.241], [-0.309, 0.068, -12.192], [-2.146, 2.491, -12.18], [-4.512, -1.296, -11.606], [-7.2, 0.435, -11.346], [-6.446, 5.341, -10.885], [-3.123, -0.127, -10.874], [-3.116, 5.694, -10.72], [-8.231, 3.015, -10.753], [-1.914, 2.688, -10.704], [-4.849, 2.625, -10.703], [-0.129, 0.11, -10.688], [-4.717, 4.58, -10.261], [-6.589, 2.084, -10.118], [-1.664, 4.626, -10.125], [-8.264, -0.828, -10.104], [-8.127, 4.903, -10.053], [-3.446, 1.545, -9.966], [-3.289, 7.427, -9.949], [-4.833, 4.651, -8.241], [-6.53, 1.888, -8.191], [-8.105, -0.891, -8.19], [-1.608, 4.645, -8.161], [-8.114, 4.71, -8.123], [-3.259, 1.82, -8.054], [-4.866, -0.927, -8.129], [-3.227, 7.488, -8.021], [-6.43, 5.651, -7.59], [-6.43, -0.002, -7.556], [-4.889, 2.815, -7.528], [-3.246, 5.573, -7.516], [-8.129, 2.833, -7.5], [-3.304, -0.069, -7.443], [-1.649, 2.793, -7.485], [-8.09, -2.752, -7.468], [-6.49, 0.012, -5.555], [-8.105, 2.812, -5.535], [-3.242, -0.008, -5.471], [-4.872, 2.808, -5.552], [-6.468, 5.6, -5.57], [0.006, 0.016, -5.509], [-1.627, 2.805, -5.524], [-3.238, 5.597, -5.54], [-8.094, -0.916, -4.899], [-1.621, 4.676, -4.901], [-4.881, -0.95, -4.919], [-6.484, 1.869, -4.91], [-8.078, 4.687, -4.912], [-3.232, 7.471, -4.907], [-3.256, 1.869, -4.908], [-4.867, 4.676, -4.909], [-8.097, -0.935, -2.929], [-1.619, 4.675, -2.929], [-4.858, -0.935, -2.929], [-6.478, 1.87, -2.929], [-8.097, 4.675, -2.929], [-3.239, 7.48, -2.929], [-3.239, 1.87, -2.929], [-4.858, 4.675, -2.929], [-6.478, 0.0, -2.296], [-8.097, 2.805, -2.296], [-3.239, 0.0, -2.296], [-4.858, 2.805, -2.296], [-6.478, 5.61, -2.296], [0.0, 0.0, -2.296], [-1.619, 2.805, -2.296], [-3.239, 5.61, -2.296], [-6.478, 0.0, -0.316], [-8.097, 2.805, -0.316], [-3.239, 0.0, -0.316], [-4.858, 2.805, -0.316], [-6.478, 5.61, -0.316], [0.0, 0.0, -0.316], [-1.619, 2.805, -0.316], [-3.239, 5.61, -0.316], [-8.097, -0.935, 0.316], [-1.619, 4.675, 0.316], [-4.858, -0.935, 0.316], [-6.478, 1.87, 0.316], [-8.097, 4.675, 0.316], [-3.239, 7.48, 0.316], [-3.239, 1.87, 0.316], [-4.858, 4.675, 0.316], [-8.097, -0.935, 2.296], [-1.619, 4.675, 2.296], [-4.858, -0.935, 2.296], [-6.478, 1.87, 2.296], [-8.097, 4.675, 2.296], [-3.239, 7.48, 2.296], [-3.239, 1.87, 2.296], [-4.858, 4.675, 2.296], [-6.478, 0.0, 2.929], [-8.097, 2.805, 2.929], [-3.239, 0.0, 2.929], [-4.858, 2.805, 2.929], [-6.478, 5.61, 2.929], [0.0, 0.0, 2.929], [-1.619, 2.805, 2.929], [-3.239, 5.61, 2.929], [-6.52, 0.026, 4.92], [-8.105, 2.801, 4.945], [-3.247, 0.0, 4.894], [-4.868, 2.8, 4.899], [-6.498, 5.591, 4.895], [0.04, 0.021, 4.919], [-1.6, 2.787, 4.921], [-3.211, 5.589, 4.912], [-8.097, -0.939, 5.61], [-1.607, 4.638, 5.568], [-4.892, -0.939, 5.438], [-6.471, 1.885, 5.569], [-8.094, 4.664, 5.581], [-3.217, 7.488, 5.438], [-3.241, 1.88, 5.501], [-4.864, 4.677, 5.477], [-4.921, -0.958, 7.392], [-3.215, 7.514, 7.394], [-4.88, 4.698, 7.441], [-3.261, 1.881, 7.47], [-6.423, 1.914, 7.581], [-1.621, 4.578, 7.592], [-8.074, 4.644, 7.602], [-8.085, -0.956, 7.644], [-4.796, 2.874, 8.15], [-3.257, -0.062, 7.944], [-1.664, 2.691, 8.242], [-3.237, 5.607, 8.011], [-9.724, 5.558, 8.169], [-6.446, 5.648, 8.105], [-8.1, 2.758, 8.159], [-6.422, 0.026, 8.135], [-3.886, 0.214, 9.752], [-3.639, 6.24, 9.785], [-6.174, 6.084, 10.064], [-1.818, 7.775, 10.12], [-6.394, 0.107, 10.122], [-4.193, 3.722, 10.04], [-8.172, 2.477, 10.134], [-2.051, 1.712, 10.133], [-2.868, 6.981, 10.641], [-3.098, 0.899, 10.635], [-5.042, 3.079, 10.959], [-0.968, 4.56, 10.966], [-6.976, 5.426, 10.99], [-7.215, -0.595, 11.012], [-4.844, -0.628, 11.357], [-4.603, 5.4, 11.344], [-6.7, 1.75, 11.491], [-2.669, 3.192, 11.47], [-8.6, 4.087, 11.504], [-0.752, 0.833, 11.502], [-6.361, 3.964, 11.691], [-6.624, -2.073, 11.734], [-8.514, 0.278, 11.732], [-2.25, 5.4, 11.743], [-4.438, 1.686, 11.753], [-2.491, -0.616, 11.771], [-5.014, 7.037, 12.991], [-5.279, 0.945, 13.035], [-3.135, 4.721, 13.034], [-9.07, 5.641, 13.071], [-1.252, 2.38, 13.058], [-7.174, 3.296, 13.062], [-3.004, 0.89, 13.345], [-2.748, 6.98, 13.35], [-6.791, 5.566, 13.363], [-4.901, 3.226, 13.355], [-7.06, -0.495, 13.386], [-8.962, 1.852, 13.382], [-4.786, -0.583, 13.653], [-4.532, 5.505, 13.648], [-6.679, 1.754, 13.685], [-2.642, 3.177, 13.686], [-8.57, 4.102, 13.697], [-0.743, 0.844, 13.698], [-1.348, 6.181, 14.994], [-1.621, 0.105, 14.986], [-5.392, 4.788, 14.982], [-3.51, 2.448, 14.986], [-5.658, -1.299, 14.983], [-7.55, 1.039, 14.995], [-5.011, 7.049, 15.316], [-5.269, 0.971, 15.323], [-9.058, 5.65, 15.333], [-7.157, 3.314, 15.334], [-1.226, 2.392, 15.332], [-3.12, 4.726, 15.321], [-2.739, 6.987, 15.622], [-3.006, 0.91, 15.621], [-6.78, 5.585, 15.624], [-4.893, 3.251, 15.625], [-7.045, -0.494, 15.63], [-8.939, 1.847, 15.635], [-3.604, 6.272, 16.939], [-3.87, 0.19, 16.94], [-7.648, 4.866, 16.943], [-5.757, 2.528, 16.941], [-7.919, -1.212, 16.942], [-1.716, 3.932, 16.94], [-5.646, -1.28, 17.258], [-7.533, 1.059, 17.258], [-1.595, 0.13, 17.261], [-1.331, 6.206, 17.262], [-3.487, 2.46, 17.254], [-5.377, 4.803, 17.261], [-4.982, 7.081, 17.594], [-5.248, 1.002, 17.59], [-9.032, 5.674, 17.592], [-7.138, 3.339, 17.593], [-1.204, 2.405, 17.589], [-3.095, 4.746, 17.586], [-5.851, 6.359, 18.911], [-6.124, 0.275, 18.893], [-1.805, 7.759, 18.908], [-8.011, 2.616, 18.9], [-2.074, 1.68, 18.902], [-3.973, 4.016, 18.883], [-7.896, -1.202, 19.203], [-1.71, 3.947, 19.196], [-3.855, 0.208, 19.212], [-3.585, 6.288, 19.203], [-5.734, 2.543, 19.199], [-7.627, 4.887, 19.208], [-5.614, -1.25, 19.556], [-7.507, 1.086, 19.536], [-1.573, 0.151, 19.552], [-1.298, 6.228, 19.541], [-3.463, 2.481, 19.534], [-5.352, 4.832, 19.549]]}}, {"contact_face": "(0001)", "contact_strains_percent": [-4.3, -4.3], "area_angstrom2": 63.6, "formula": "B72O64V44Zn54", "electron_barrier_eV": 0.21, "hole_barrier_eV": 2.29, "interface_energy_J_per_m2": -0.96, "rough_electron_barrier_at_the_opposite_face_eV": -0.03, "k_mesh": [4, 4, 1], "largest_force_eV_per_angstrom": 0.093, "relaxation_settled": true, "thickest_mixed_layer_angstrom": 0.0, "contact_atoms": 116, "contact_atoms_over_3.6_angstrom_from_the_semiconductors": 65, "structure_from_the_learned_potential": {"lattice_angstrom": [[-1.619, 8.415, 0.0], [-6.478, -5.61, 0.0], [-2.849, 0.601, 35.599]], "species": ["V", "V", "V", "V", "V", "V", "V", "V", "V", "B", "B", "B", "B", "B", "B", "B", "B", "B", "B", "B", "B", "B", "B", "B", "B", "B", "B", "V", "V", "V", "V", "V", "V", "V", "V", "O", "O", "O", "O", "O", "O", "O", "Zn", "Zn", "Zn", "Zn", "Zn", "O", "O", "O", "O", "O", "O", "O", "Zn", "Zn", "Zn", "Zn", "Zn", "Zn", "Zn", "O", "O", "O", "O", "O", "O", "O", "Zn", "Zn", "Zn", "Zn", "Zn", "Zn", "Zn", "O", "O", "O", "O", "O", "O", "O", "Zn", "Zn", "Zn", "Zn", "Zn", "Zn", "Zn", "O", "O", "O", "O", "O", "O", "O", "Zn", "Zn", "Zn", "Zn", "Zn", "Zn", "Zn", "O", "O", "O", "O", "O", "O", "O", "Zn", "Zn", "Zn", "Zn", "Zn", "Zn", "Zn", "O", "O", "O", "O", "O", "O", "O", "Zn", "Zn", "Zn", "Zn", "Zn", "Zn", "Zn", "O", "O", "O", "O", "O", "O", "O", "Zn", "Zn", "Zn", "Zn", "Zn", "Zn", "Zn", "O", "O", "O", "O", "O", "O", "O", "O", "V", "V", "V", "V", "V", "V", "V", "V", "V", "B", "B", "B", "B", "B", "B", "B", "B", "B", "B", "B", "B", "B", "B", "B", "B", "B", "B", "V", "V", "V", "V", "V", "V", "V", "V", "V", "B", "B", "B", "B", "B", "B", "B", "B", "B", "B", "B", "B", "B", "B", "B", "B", "B", "B", "V", "V", "V", "V", "V", "V", "V", "V", "V", "B", "B", "B", "B", "B", "B", "B", "B", "B", "B", "B", "B", "B", "B", "B", "B", "B", "B"], "cartesian_positions_angstrom": [[-5.793, 0.007, -15.241], [-6.33, 2.824, -15.243], [-3.631, 1.888, -15.244], [-0.936, 0.942, -15.236], [-2.024, 6.557, -15.234], [-1.476, 3.751, -15.232], [-5.252, -2.793, -15.23], [-3.088, -0.929, -15.228], [-4.176, 4.687, -15.23], [-6.87, 1.266, -13.752], [-4.169, 0.332, -13.735], [-5.782, -4.352, -13.721], [-5.247, 1.58, -13.721], [-2.023, 2.2, -13.719], [-0.938, 5.308, -13.712], [-2.562, 5.0, -13.711], [-1.48, 8.109, -13.698], [-4.715, -1.234, -13.702], [-2.547, 0.631, -13.703], [-0.397, 2.505, -13.687], [-3.633, -2.483, -13.682], [-4.71, 3.135, -13.662], [-5.762, 4.383, -13.629], [-3.112, 3.465, -13.636], [-6.337, -1.545, -13.623], [-1.479, -0.634, -13.621], [-3.647, 6.21, -13.613], [-5.785, 0.103, -12.259], [-0.909, 0.994, -12.237], [-3.184, -0.904, -12.23], [-6.377, 2.791, -12.192], [-1.905, 6.476, -12.205], [-5.243, -2.821, -12.185], [-3.598, 1.846, -12.186], [-1.558, 3.78, -12.179], [-5.803, -4.38, -11.048], [-6.814, 1.224, -11.044], [-2.433, 4.998, -11.022], [-1.971, 2.199, -11.016], [-4.761, 2.961, -10.963], [-3.697, -2.328, -10.956], [-4.249, 0.326, -10.954], [-4.198, 4.652, -10.173], [-1.45, -0.756, -10.134], [-5.15, -1.274, -9.994], [-6.887, -2.977, -9.85], [-5.014, 1.671, -9.515], [-4.777, 4.722, -8.257], [-1.562, -0.89, -8.259], [-4.843, -0.936, -8.152], [-3.414, 1.851, -8.171], [-6.55, -3.691, -8.118], [-6.33, 1.867, -8.078], [-1.593, 4.613, -8.079], [-7.984, 2.822, -7.601], [-3.13, 5.627, -7.553], [-3.21, 0.017, -7.535], [-4.821, -2.842, -7.536], [-1.801, 2.797, -7.478], [-6.532, -0.028, -7.488], [-4.822, 2.978, -7.325], [-4.849, -2.815, -5.578], [-6.466, -0.003, -5.512], [-3.222, -0.022, -5.57], [-4.853, 2.844, -5.425], [0.019, 0.004, -5.615], [-1.642, 2.778, -5.514], [-3.224, 5.637, -5.575], [-6.476, -3.746, -4.917], [-1.62, 4.662, -4.91], [-4.85, -0.944, -4.906], [-6.491, 1.863, -4.895], [-1.586, -0.919, -4.908], [-3.243, 1.832, -4.88], [-4.833, 4.741, -4.874], [-6.478, -3.74, -2.929], [-1.619, 4.675, -2.929], [-4.858, -0.935, -2.929], [-6.478, 1.87, -2.929], [-1.619, -0.935, -2.929], [-3.239, 1.87, -2.929], [-4.858, 4.675, -2.929], [-4.858, -2.805, -2.296], [-6.478, 0.0, -2.296], [-3.239, 0.0, -2.296], [-4.858, 2.805, -2.296], [0.0, 0.0, -2.296], [-1.619, 2.805, -2.296], [-3.239, 5.61, -2.296], [-4.858, -2.805, -0.316], [-6.478, 0.0, -0.316], [-3.239, 0.0, -0.316], [-4.858, 2.805, -0.316], [0.0, 0.0, -0.316], [-1.619, 2.805, -0.316], [-3.239, 5.61, -0.316], [-6.478, -3.74, 0.316], [-1.619, 4.675, 0.316], [-4.858, -0.935, 0.316], [-6.478, 1.87, 0.316], [-1.619, -0.935, 0.316], [-3.239, 1.87, 0.316], [-4.858, 4.675, 0.316], [-6.478, -3.74, 2.296], [-1.619, 4.675, 2.296], [-4.858, -0.935, 2.296], [-6.478, 1.87, 2.296], [-1.619, -0.935, 2.296], [-3.239, 1.87, 2.296], [-4.858, 4.675, 2.296], [-4.858, -2.805, 2.929], [-6.478, 0.0, 2.929], [-3.239, 0.0, 2.929], [-4.858, 2.805, 2.929], [0.0, 0.0, 2.929], [-1.619, 2.805, 2.929], [-3.239, 5.61, 2.929], [-4.854, -2.808, 4.907], [-6.479, 0.004, 4.907], [-3.228, -0.023, 4.929], [-4.859, 2.804, 4.907], [-0.026, -0.001, 4.928], [-1.625, 2.801, 4.907], [-3.227, 5.63, 4.928], [-6.477, -3.732, 5.515], [-1.613, 4.666, 5.516], [-4.87, -0.941, 5.515], [-6.488, 1.875, 5.504], [-1.621, -0.938, 5.592], [-3.242, 1.857, 5.504], [-4.849, 4.677, 5.504], [-1.597, 4.629, 7.494], [-6.456, -3.702, 7.493], [-6.495, 1.891, 7.484], [-4.908, -0.941, 7.493], [-4.83, 4.671, 7.484], [-3.255, 1.84, 7.484], [-1.621, -0.939, 7.667], [-4.829, -2.794, 8.133], [-1.624, 2.764, 8.133], [-6.51, 0.015, 8.132], [-4.861, 2.801, 8.07], [-3.205, 5.537, 8.147], [-6.441, -5.55, 8.143], [-3.317, -0.002, 8.144], [-7.052, 0.865, 10.025], [-5.979, -4.765, 10.03], [-2.099, 1.864, 10.025], [-4.235, -0.001, 10.029], [-2.757, 4.733, 10.029], [-3.82, -2.76, 10.025], [-4.863, 2.794, 10.062], [-6.483, -1.882, 10.036], [-6.521, 2.446, 11.181], [-3.736, 1.531, 11.18], [-4.335, 4.399, 11.182], [-5.938, -0.338, 11.192], [-5.417, -3.126, 11.193], [-1.616, 3.424, 11.193], [-2.109, 6.15, 11.24], [-1.052, 0.697, 11.24], [-3.337, -1.274, 11.24], [-1.626, -0.946, 12.618], [-1.627, 7.774, 12.707], [-2.7, 0.301, 12.708], [-3.788, 5.913, 12.709], [-4.864, 2.794, 12.704], [-5.396, 1.236, 12.711], [-5.947, 4.032, 12.711], [-3.249, 3.111, 12.712], [-6.483, -1.881, 12.719], [-1.084, 4.977, 12.726], [-0.547, 2.17, 12.727], [-4.862, -1.571, 12.726], [-5.94, -4.691, 12.731], [-7.012, 0.924, 12.733], [-4.322, -0.006, 12.731], [-2.71, 4.663, 12.731], [-2.17, 1.868, 12.734], [-3.79, -2.826, 12.735], [-1.088, 0.607, 14.252], [-2.169, 6.225, 14.252], [-3.241, -1.257, 14.252], [-6.48, 2.48, 14.263], [-3.786, 1.55, 14.263], [-4.328, 4.349, 14.263], [-5.941, -0.322, 14.264], [-5.404, -3.132, 14.266], [-1.629, 3.418, 14.265], [-3.784, 5.912, 15.777], [-5.944, 4.04, 15.783], [-3.244, 3.106, 15.782], [-1.626, 7.78, 15.777], [-5.403, 1.235, 15.782], [-2.704, 0.3, 15.776], [-1.086, 4.977, 15.778], [-4.862, -1.569, 15.778], [-0.546, 2.169, 15.779], [-2.705, 4.666, 15.781], [-4.864, 2.794, 15.783], [-2.165, 1.858, 15.78], [-7.024, 0.925, 15.781], [-4.322, -0.011, 15.78], [-1.625, -0.946, 15.776], [-6.484, -1.881, 15.781], [-3.784, -2.815, 15.781], [-5.945, -4.687, 15.781], [-4.324, 4.353, 17.312], [-6.484, 2.482, 17.312], [-3.784, 1.546, 17.309], [-2.166, 6.222, 17.311], [-5.943, -0.324, 17.31], [-3.245, -1.258, 17.311], [-1.625, 3.417, 17.311], [-5.404, -3.127, 17.311], [-1.086, 0.612, 17.312], [-3.784, 5.911, 18.844], [-5.942, 4.042, 18.848], [-3.244, 3.106, 18.846], [-1.625, 7.78, 18.84], [-5.402, 1.235, 18.842], [-2.705, 0.302, 18.841], [-1.084, 4.976, 18.845], [-4.864, -1.568, 18.848], [-0.546, 2.174, 18.847], [-2.704, 4.664, 18.846], [-4.862, 2.795, 18.84], [-2.165, 1.861, 18.841], [-7.021, 0.924, 18.843], [-4.324, -0.01, 18.843], [-1.626, -0.945, 18.843], [-6.483, -1.879, 18.849], [-3.784, -2.814, 18.847], [-5.943, -4.684, 18.844]]}, "structure_relaxed_in_r2scan": {"lattice_angstrom": [[-1.619, 8.415, 0.0], [-6.478, -5.61, 0.0], [-2.848, 0.599, 35.675]], "species": ["V", "V", "V", "V", "V", "V", "V", "V", "V", "B", "B", "B", "B", "B", "B", "B", "B", "B", "B", "B", "B", "B", "B", "B", "B", "B", "B", "V", "V", "V", "V", "V", "V", "V", "V", "O", "O", "O", "O", "O", "O", "O", "Zn", "Zn", "Zn", "Zn", "Zn", "O", "O", "O", "O", "O", "O", "O", "Zn", "Zn", "Zn", "Zn", "Zn", "Zn", "Zn", "O", "O", "O", "O", "O", "O", "O", "Zn", "Zn", "Zn", "Zn", "Zn", "Zn", "Zn", "O", "O", "O", "O", "O", "O", "O", "Zn", "Zn", "Zn", "Zn", "Zn", "Zn", "Zn", "O", "O", "O", "O", "O", "O", "O", "Zn", "Zn", "Zn", "Zn", "Zn", "Zn", "Zn", "O", "O", "O", "O", "O", "O", "O", "Zn", "Zn", "Zn", "Zn", "Zn", "Zn", "Zn", "O", "O", "O", "O", "O", "O", "O", "Zn", "Zn", "Zn", "Zn", "Zn", "Zn", "Zn", "O", "O", "O", "O", "O", "O", "O", "Zn", "Zn", "Zn", "Zn", "Zn", "Zn", "Zn", "O", "O", "O", "O", "O", "O", "O", "O", "V", "V", "V", "V", "V", "V", "V", "V", "V", "B", "B", "B", "B", "B", "B", "B", "B", "B", "B", "B", "B", "B", "B", "B", "B", "B", "B", "V", "V", "V", "V", "V", "V", "V", "V", "V", "B", "B", "B", "B", "B", "B", "B", "B", "B", "B", "B", "B", "B", "B", "B", "B", "B", "B", "V", "V", "V", "V", "V", "V", "V", "V", "V", "B", "B", "B", "B", "B", "B", "B", "B", "B", "B", "B", "B", "B", "B", "B", "B", "B", "B"], "cartesian_positions_angstrom": [[-5.797, 0.01, -15.262], [-6.328, 2.814, -15.266], [-3.641, 1.881, -15.261], [-0.94, 0.938, -15.254], [-2.019, 6.564, -15.26], [-1.474, 3.751, -15.248], [-5.255, -2.791, -15.247], [-3.086, -0.924, -15.249], [-4.176, 4.683, -15.242], [-6.875, 1.268, -13.746], [-4.17, 0.33, -13.729], [-5.783, -4.354, -13.737], [-5.249, 1.581, -13.732], [-2.025, 2.197, -13.732], [-0.939, 5.308, -13.722], [-2.564, 5.002, -13.704], [-1.484, 8.108, -13.703], [-4.714, -1.237, -13.718], [-2.547, 0.629, -13.707], [-0.399, 2.509, -13.702], [-3.631, -2.486, -13.69], [-4.709, 3.138, -13.668], [-5.762, 4.38, -13.653], [-3.111, 3.464, -13.651], [-6.338, -1.545, -13.613], [-1.481, -0.636, -13.607], [-3.648, 6.208, -13.62], [-5.778, 0.109, -12.267], [-0.905, 1.01, -12.243], [-3.196, -0.927, -12.23], [-6.37, 2.808, -12.196], [-1.909, 6.459, -12.194], [-5.228, -2.835, -12.205], [-3.615, 1.862, -12.189], [-1.568, 3.776, -12.181], [-5.81, -4.387, -11.046], [-6.814, 1.213, -11.051], [-2.435, 4.977, -10.989], [-1.99, 2.186, -11.011], [-4.764, 2.957, -10.943], [-3.706, -2.343, -10.93], [-4.26, 0.323, -10.94], [-4.194, 4.648, -10.171], [-1.46, -0.741, -10.142], [-5.16, -1.293, -9.997], [-6.883, -2.989, -9.875], [-5.033, 1.655, -9.529], [-4.783, 4.722, -8.24], [-1.569, -0.884, -8.257], [-4.849, -0.934, -8.143], [-3.415, 1.857, -8.15], [-6.549, -3.692, -8.116], [-6.326, 1.864, -8.064], [-1.606, 4.62, -8.017], [-7.984, 2.818, -7.616], [-3.148, 5.642, -7.55], [-3.213, 0.02, -7.541], [-4.828, -2.838, -7.545], [-1.795, 2.792, -7.484], [-6.531, -0.029, -7.488], [-4.82, 2.979, -7.322], [-4.851, -2.815, -5.575], [-6.464, -0.003, -5.498], [-3.224, -0.021, -5.564], [-4.853, 2.845, -5.414], [0.021, 0.004, -5.614], [-1.642, 2.775, -5.505], [-3.23, 5.641, -5.557], [-6.476, -3.747, -4.925], [-1.622, 4.662, -4.923], [-4.849, -0.945, -4.912], [-6.492, 1.866, -4.903], [-1.585, -0.914, -4.914], [-3.244, 1.832, -4.885], [-4.837, 4.742, -4.878], [-6.478, -3.74, -2.929], [-1.619, 4.675, -2.929], [-4.858, -0.935, -2.929], [-6.478, 1.87, -2.929], [-1.619, -0.935, -2.929], [-3.239, 1.87, -2.929], [-4.858, 4.675, -2.929], [-4.858, -2.805, -2.296], [-6.478, 0.0, -2.296], [-3.239, 0.0, -2.296], [-4.858, 2.805, -2.296], [0.0, 0.0, -2.296], [-1.619, 2.805, -2.296], [-3.239, 5.61, -2.296], [-4.858, -2.805, -0.316], [-6.478, 0.0, -0.316], [-3.239, 0.0, -0.316], [-4.858, 2.805, -0.316], [0.0, 0.0, -0.316], [-1.619, 2.805, -0.316], [-3.239, 5.61, -0.316], [-6.478, -3.74, 0.316], [-1.619, 4.675, 0.316], [-4.858, -0.935, 0.316], [-6.478, 1.87, 0.316], [-1.619, -0.935, 0.316], [-3.239, 1.87, 0.316], [-4.858, 4.675, 0.316], [-6.478, -3.74, 2.296], [-1.619, 4.675, 2.296], [-4.858, -0.935, 2.296], [-6.478, 1.87, 2.296], [-1.619, -0.935, 2.296], [-3.239, 1.87, 2.296], [-4.858, 4.675, 2.296], [-4.858, -2.805, 2.929], [-6.478, 0.0, 2.929], [-3.239, 0.0, 2.929], [-4.858, 2.805, 2.929], [0.0, 0.0, 2.929], [-1.619, 2.805, 2.929], [-3.239, 5.61, 2.929], [-4.856, -2.808, 4.894], [-6.481, 0.0, 4.894], [-3.229, -0.028, 4.915], [-4.86, 2.802, 4.895], [-0.029, 0.001, 4.915], [-1.623, 2.8, 4.894], [-3.224, 5.629, 4.915], [-6.475, -3.732, 5.531], [-1.613, 4.664, 5.532], [-4.871, -0.94, 5.532], [-6.492, 1.873, 5.505], [-1.621, -0.938, 5.616], [-3.238, 1.853, 5.505], [-4.848, 4.681, 5.506], [-1.601, 4.621, 7.498], [-6.449, -3.701, 7.497], [-6.501, 1.886, 7.468], [-4.915, -0.935, 7.498], [-4.832, 4.676, 7.469], [-3.251, 1.837, 7.468], [-1.624, -0.94, 7.659], [-4.823, -2.786, 8.16], [-1.62, 2.755, 8.159], [-6.521, 0.017, 8.16], [-4.862, 2.8, 8.044], [-3.211, 5.542, 8.172], [-6.443, -5.558, 8.169], [-3.312, -0.0, 8.171], [-7.043, 0.873, 10.013], [-5.979, -4.777, 10.015], [-2.11, 1.866, 10.007], [-4.236, 0.002, 10.018], [-2.764, 4.736, 10.019], [-3.82, -2.77, 10.011], [-4.864, 2.793, 10.019], [-6.486, -1.883, 10.024], [-6.489, 2.46, 11.164], [-3.757, 1.552, 11.164], [-4.344, 4.369, 11.166], [-5.939, -0.339, 11.184], [-5.423, -3.122, 11.184], [-1.612, 3.421, 11.183], [-2.116, 6.159, 11.215], [-1.058, 0.685, 11.213], [-3.32, -1.269, 11.211], [-1.624, -0.945, 12.574], [-1.623, 7.776, 12.69], [-2.701, 0.305, 12.69], [-3.788, 5.913, 12.695], [-4.863, 2.795, 12.675], [-5.394, 1.238, 12.701], [-5.946, 4.034, 12.704], [-3.249, 3.112, 12.701], [-6.482, -1.88, 12.704], [-1.086, 4.98, 12.702], [-0.549, 2.168, 12.705], [-4.858, -1.57, 12.7], [-5.939, -4.691, 12.697], [-7.009, 0.927, 12.698], [-4.321, -0.002, 12.698], [-2.713, 4.662, 12.696], [-2.173, 1.868, 12.7], [-3.787, -2.828, 12.698], [-1.087, 0.604, 14.237], [-2.167, 6.226, 14.235], [-3.24, -1.252, 14.233], [-6.478, 2.48, 14.254], [-3.786, 1.554, 14.262], [-4.326, 4.348, 14.252], [-5.939, -0.319, 14.247], [-5.404, -3.133, 14.244], [-1.629, 3.418, 14.24], [-3.783, 5.911, 15.79], [-5.944, 4.041, 15.788], [-3.244, 3.106, 15.784], [-1.625, 7.779, 15.785], [-5.402, 1.236, 15.792], [-2.705, 0.302, 15.789], [-1.086, 4.978, 15.786], [-4.862, -1.569, 15.785], [-0.545, 2.17, 15.784], [-2.703, 4.666, 15.78], [-4.863, 2.795, 15.777], [-2.163, 1.861, 15.78], [-7.023, 0.924, 15.781], [-4.323, -0.012, 15.783], [-1.625, -0.944, 15.77], [-6.483, -1.88, 15.769], [-3.784, -2.813, 15.776], [-5.944, -4.685, 15.778], [-4.322, 4.351, 17.324], [-6.482, 2.484, 17.33], [-3.783, 1.552, 17.334], [-2.163, 6.224, 17.331], [-5.942, -0.321, 17.329], [-3.244, -1.256, 17.329], [-1.625, 3.42, 17.324], [-5.403, -3.126, 17.337], [-1.081, 0.615, 17.331], [-3.786, 5.911, 18.874], [-5.942, 4.039, 18.885], [-3.245, 3.104, 18.878], [-1.626, 7.778, 18.868], [-5.405, 1.236, 18.872], [-2.702, 0.301, 18.869], [-1.083, 4.976, 18.875], [-4.864, -1.568, 18.875], [-0.546, 2.172, 18.884], [-2.705, 4.663, 18.893], [-4.864, 2.794, 18.886], [-2.164, 1.86, 18.887], [-7.022, 0.924, 18.883], [-4.323, -0.008, 18.888], [-1.626, -0.945, 18.877], [-6.484, -1.88, 18.889], [-3.783, -2.816, 18.889], [-5.943, -4.684, 18.897]]}}], "notes_on_the_results": {"notes": ["in cells 1 and 2 the two interfaces together hold much more O than the semiconductor's formula gives, as the search could add and remove atoms; a real contact with less O to draw on could have another barrier", "at electron barriers under 0.37 eV the Fermi level is inside r²SCAN's own conduction band, whose electrons may hold the barrier up", "a negative interface energy may mean that the two crystals gain by reacting, or may come from where a free chemical potential was put in its range. The barrier is that of the arrangements found, and another search could give a different one", "the search could add or remove atoms at the chemical potentials given, as if from a reservoir, and the interface energy includes what that gained; had the two crystals been their only source, with pure elements left over, the same cells would give 2.15 J/m², or less if those elements reacted in turn"]}, "run_times": ["structure search with the learned potential PET-MAD, 8 runs (102 to 261 atoms): 414 to 1,241 s each on 16 vCPUs (AMD EPYC, Intel Xeon).", "r²SCAN relaxation in our DFT code, 2 runs (234 to 261 atoms): 293 to 421 s each on 16 vCPUs (AMD EPYC).", "r²SCAN single point in our DFT code (261 atoms): 387 s on 60 vCPUs (AMD EPYC).", "r²SCAN single point in our DFT code (234 atoms): 426 s on 16 vCPUs (AMD EPYC)."]}